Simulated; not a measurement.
{"formula": "Ga3O3(PO4)", "space_group": "R3m", "property": "phonon spectrum", "method": {"name": "harmonic phonons by finite displacements in r²SCAN", "program": "The DFT code for the forces and phonopy 4.13 for the interpolation, with our own scripts for the force constants and sums", "known_error": "In our tests of r²SCAN on insulators without moments, the highest optical frequency at Γ, without any longitudinal shift, was typically 1.3% from the measured one (91 crystals) and the entropy at 298 K 1.2% (62), with nine in ten within about 6 and 4%, but one soft polar mode was 30% too low."}, "notes": ["The force constants are from frozen waves at 6 distinct wavevectors, on a superlattice that is at least 12 Å across.", "The LO–TO splitting is from Born charges and ε∞ found by perturbation theory with r²SCAN.", "The optical frequencies at Γ are without the shift of the longitudinal modes.", "The sums over the modes are given whether or not the crystal survives to each temperature, and leave out anharmonicity and thermal expansion.", "An instability between the calculated wavevectors could be missed, as could a weak one to a uniform strain.", "The Debye temperature is that of a Debye spectrum with the same mean frequency, and can lie far from the usual one, which rests on the sound waves.", "The dispersion's lines are in the reciprocal axes of the conventional cell, and run from Γ up to the wave that doubles the primitive cell. A point with * is interpolated, which is least sure for the lowest branches, and can make a real mode imaginary. At ζ = 0 the longitudinal modes have their shift for that direction.", "Wavevectors q are in the reciprocal axes of the conventional cell. After ≡ comes the shortest equivalent one.", "The remaining notes are on the crystal's structure and ground state.", "The gap in r²SCAN is typically 20 to 30% too narrow, by our tests."], "structure": {"cell": {"a": 7.904, "c": 6.739}, "sites": [["Ga", "9b", 0.1299, 0.8701, 0], ["P", "3a", 0, 0, 0.5894], ["O", "3a", 0, 0, 0.8238], ["O", "9b", 0.207, 0.793, 0.772], ["O", "9b", 0.2265, 0.7735, 0.1965]], "relaxed_in": "r²SCAN", "starting_structure": "a measured one from the Crystallography Open Database"}, "values": {"has_imaginary_modes": false, "highest_frequency_cm-1": 1207, "optical_frequencies_at_gamma_cm-1": [69, 143, 143, 174, 174, 216, 230, 253, 253, 328, 345, 345, 352, 352, 365, 404, 404, 548, 592, 592, 602, 606, 606, 678, 698, 698, 945, 1084, 1136, 1136], "highest_longitudinal_frequency_at_gamma_cm-1": 1207, "frequencies_at_zone_boundary_cm-1": {"q = (1/2, 0, 1/2)": [74, 94, 111, 140, 150, 162, 162, 170, 193, 240, 272, 292, 294, 325, 345, 348, 351, 377, 406, 415, 544, 592, 599, 603, 614, 632, 697, 697, 725, 961, 1094, 1136, 1184], "q = (0, 1/2, 1) ≡ (1/2, 1/2, 0)": [82, 127, 131, 137, 147, 152, 166, 190, 216, 217, 261, 294, 296, 326, 336, 349, 373, 373, 405, 411, 552, 576, 606, 607, 626, 646, 673, 689, 701, 950, 1092, 1149, 1170], "q = (0, 0, 3/2) ≡ (0, 1, 1/2)": [102, 102, 103, 122, 122, 142, 177, 181, 181, 227, 227, 296, 296, 306, 362, 372, 372, 388, 408, 408, 556, 567, 621, 621, 634, 634, 672, 672, 699, 944, 1084, 1155, 1155]}, "dispersion_cm-1": {"(ζ, 0, 0)": {"ζ = 0": [0, 0, 0, 69, 143, 151, 174, 178, 216, 230, 253, 293, 328, 345, 351, 352, 365, 387, 404, 404, 548, 592, 595, 602, 606, 678, 683, 698, 710, 945, 1084, 1136, 1207], "ζ = 3/4*": [74, 108, 113, 133, 151, 157, 176, 185, 210, 220, 260, 292, 318, 328, 335, 349, 363, 372, 407, 411, 551, 576, 608, 612, 619, 639, 682, 690, 694, 951, 1093, 1145, 1171], "ζ = 3/2": [82, 127, 131, 137, 147, 152, 166, 190, 216, 217, 261, 294, 296, 326, 336, 349, 373, 373, 405, 411, 552, 576, 606, 607, 626, 646, 673, 689, 701, 950, 1092, 1149, 1170]}, "(ζ, ζ, 0)": {"ζ = 0": [0, 0, 0, 69, 143, 151, 174, 178, 216, 230, 253, 293, 328, 345, 351, 352, 365, 387, 404, 404, 548, 592, 595, 602, 606, 678, 683, 698, 710, 945, 1084, 1136, 1207], "ζ = 1/3*": [96, 105, 124, 135, 144, 156, 177, 186, 190, 214, 265, 291, 315, 327, 335, 356, 366, 378, 405, 408, 549, 579, 601, 613, 616, 656, 676, 692, 702, 948, 1090, 1142, 1184], "ζ = 1/2": [82, 127, 131, 137, 147, 152, 166, 190, 216, 217, 261, 294, 296, 326, 336, 349, 373, 373, 405, 411, 552, 576, 606, 607, 626, 646, 673, 689, 701, 950, 1092, 1149, 1170]}, "(0, 0, ζ)": {"ζ = 0": [0, 0, 0, 69, 143, 143, 174, 174, 216, 231, 253, 253, 345, 345, 352, 352, 359, 404, 404, 416, 548, 592, 592, 602, 606, 606, 698, 698, 767, 987, 1121, 1136, 1136], "ζ = 3/4": [74, 74, 91, 134, 134, 167, 167, 185, 219, 263, 263, 282, 312, 312, 339, 345, 345, 384, 410, 410, 551, 585, 607, 607, 618, 618, 695, 695, 702, 965, 1105, 1151, 1151], "ζ = 3/2": [102, 102, 103, 122, 122, 142, 177, 181, 181, 227, 227, 296, 296, 306, 362, 372, 372, 388, 408, 408, 556, 567, 621, 621, 634, 634, 672, 672, 699, 944, 1084, 1155, 1155]}}, "density_of_states": {"bin_width_cm-1": 100, "percent_of_modes": [5, 21, 11, 17, 6, 7, 18, 2, 0, 3, 3, 6, 0]}, "mean_frequency_cm-1": 454, "mean_frequency_by_element_cm-1": {"Ga": 244, "P": 659, "O": 515}, "debye_temperature_of_the_mean_frequency_K": 871, "widest_gap_cm-1": 177, "branch_groups": [{"branches": 20, "range_cm-1": [0, 416], "kinetic_energy_percent": {"O": 53, "Ga": 42}}, {"branches": 1, "range_cm-1": [544, 556], "kinetic_energy_percent": {"O": 66, "P": 31}}, {"branches": 8, "range_cm-1": [567, 767], "kinetic_energy_percent": {"O": 84}}, {"branches": 1, "range_cm-1": [944, 987], "kinetic_energy_percent": {"O": 74, "P": 26}}, {"branches": 1, "range_cm-1": [1084, 1121], "kinetic_energy_percent": {"O": 92}}, {"branches": 2, "range_cm-1": [1136, 1207], "kinetic_energy_percent": {"O": 65, "P": 35}}], "zero_point_energy_meV_per_atom": 84.4, "vibrational_free_energy_meV_per_atom": {"50 K": 84, "100 K": 83, "200 K": 75, "298 K": 61, "600 K": -14, "1000 K": -167}, "vibrational_entropy_J_per_K_mol_atoms": {"50 K": 0.9, "100 K": 3.9, "200 K": 10.7, "298 K": 16.7, "600 K": 30.6, "1000 K": 42.3}, "isochoric_heat_capacity_J_per_K_mol_atoms": {"50 K": 2.4, "100 K": 6.7, "200 K": 13.1, "298 K": 17.0, "600 K": 22.0, "1000 K": 23.8}, "isochoric_specific_heat_at_298_K_J_per_g_K": 0.531, "mean_on_site_force_constant_N_per_m": {"Ga": 325, "P": 1037, "O": 334}, "rms_displacement_along_one_axis_at_298_K_Å": {"Ga": 0.066, "P": 0.067, "O": 0.092}, "rms_displacement_along_one_axis_at_0_K_Å": {"Ga": 0.036, "P": 0.039, "O": 0.057}, "rms_displacement_by_axis_at_298_K_Å": {"Ga": {"c": 0.064, "perpendicular to c": 0.068}, "P": {"c": 0.054, "perpendicular to c": 0.073}, "O": {"c": 0.088, "perpendicular to c": 0.094}}}, "ground_state": {"method": "r²SCAN", "program": "dft", "energy_above_hull_meV_per_atom": 0, "magnetic_order": "none"}, "notes_on_the_results": {"notes": ["The zone's boundary is listed only where a wave doubles the cell. The softest mode there has 70% of its kinetic energy on O, 18% on Ga and 12% on P, and moves the atoms mostly perpendicular to c. O moves furthest."]}, "run_times": {"this_property": ["r²SCAN single point, 17 runs (11 atoms, 128 k-points): 10 to 25 s each on 4 vCPUs (AMD EPYC), summing to 5.6 min.", "r²SCAN single point, 27 runs (22 atoms): from 8 s to 15 s (both of those: 4×4×4 k-mesh) on 16 vCPUs (AMD EPYC), summing to 5.0 min.", "r²SCAN single point, 46 runs: from 9 s (22 atoms, 64 k-points) to 26 s (44 atoms, 32 k-points) on 16 vCPUs (AMD EPYC), summing to 13 min.", "r²SCAN DFPT permittivity and Born charges with their ground state (11 atoms, 100 k-points, further k-points of its own for the field's response): 10 s on 16 vCPUs (AMD EPYC).", "phonopy, phonon spectrum and thermal properties from given force constants (11 atoms): 3 s on 4 vCPUs (AMD EPYC).", "phonopy, phonon density of states from given force constants (11 atoms): 3 s on 4 vCPUs (AMD EPYC).", "phonopy, phonon dispersion from given force constants (11 atoms): 2 s on 4 vCPUs (AMD EPYC).", "Together these used 5.2 vCPU-hours."]}}